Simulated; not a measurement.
{"formula": "Sc5RhAu4", "space_group": "P4/mmm", "property": "Mössbauer parameters", "of": {"nucleus": "197Au"}, "method": {"name": "r²SCAN", "program": "dft", "known_error": "Those of linear gold(I) were 11 to 38% too small, and those of square-planar gold(III) up to 1.9 mm/s off, most of all where the measured one is near zero."}, "notes": ["Spin–orbit coupling is left out, which can move the gradients at and beside Au. In our tests it moved some heavy elements' by next to nothing, and Bi's in Bi₂Se₃ by over half.", "The line was fitted to shifts from −1.47 to +2.45 mm/s, so one outside that range may be further off."], "values": {"sites": {"Au1": {"isomer_shift_mm_per_s": null, "quadrupole_splitting_mm_per_s": -0.17, "Vzz_1e21_V_per_m2": -1.62, "asymmetry": 0, "Vzz_axis": "along c"}, "Au2": {"isomer_shift_mm_per_s": null, "quadrupole_splitting_mm_per_s": -0.28, "Vzz_1e21_V_per_m2": -2.68, "asymmetry": 0, "Vzz_axis": "along c"}}}, "structure": {"cell": {"a": 3.326, "c": 17.004}, "sites": [["Sc", "1a", 0, 0, 0], ["Sc", "2g", 0, 0, 0.2041], ["Sc", "2g", 0, 0, 0.4081], ["Rh", "1d", 0.5, 0.5, 0.5], ["Au", "2h", 0.5, 0.5, 0.1008], ["Au", "2h", 0.5, 0.5, 0.3063]], "relaxed_in": "r²SCAN", "starting_structure": "a calculated one from the Alexandria database"}, "ground_state": {"method": "r²SCAN", "program": "dft", "energy_above_hull_meV_per_atom": 17, "magnetic_order": "none"}, "notes_on_the_results": {"notes": ["The parameters are for atoms at rest. Velocities are for the γ ray of 77.3 keV. The splitting has the sign of eQVzz, for the ground level's tabulated quadrupole moment Q of +547 mb (Stone, IAEA, INDC(NDS)-0833, 2021). A site's number counts its element's sites in the structure's order.", "At Au1 the isomer shift comes out as +5.75 mm/s.", "At Au2 the isomer shift comes out as +5.78 mm/s.", "By Löwdin's projections in the DFT code, Au1's d orbitals hold 9.60 electrons, and dxy + dx²−y² − (dxz + dyz)/2 − dz² is +0.01, with z along the axis of Vzz; Au2's d orbitals hold 9.60 electrons, and dxy + dx²−y² − (dxz + dyz)/2 − dz² is +0.01, with z along the axis of Vzz. These counts move charge from anions to cations, so they compare only between sites with like neighbours, and to about 0.03 electron. A positive imbalance makes Vzz more positive, but uneven p orbitals, which aren't counted, often outweigh it.", "The isomer shift is against a source in Pt, from the density at the nucleus by a straight line that is fitted to the measured shifts of 12 sites. It misses those by nearly a fifth of their range, so the shift isn't given as a value."]}, "run_times": {"this_property": ["r²SCAN single point with electric field gradients (10 atoms, 2,166 k-points): 2.8 min on 4 vCPUs (Intel Xeon).", "r²SCAN single point with electric field gradients on a coarser k-mesh as a check (10 atoms, 1,024 k-points): 3.1 min on 4 vCPUs (Intel Xeon).", "r²SCAN single point (10 atoms, 484 k-points): 29 s on 4 vCPUs (AMD EPYC).", "Together these used 26 vCPU-minutes."]}}